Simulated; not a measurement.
{"formula": "NiP4O12", "space_group": "C2/c", "property": "relaxed structure and formation energy", "method": {"name": "r²SCAN+U (U = 2.4 eV on Ni)", "program": "dft", "known_error": "On oxides and halides with a U in our tests, it missed measured formation enthalpies by 0.03 eV per atom and volumes by 1% on average. Its competing phases and elements may have used any of our builds. Put on one zero, their energies agreed within 0.13 meV per atom in nine of ten, but about one magnetic run in fifty ended in another state."}, "notes": ["A learned potential took the relaxation's first steps, and DFT finished it. No distortion of lower symmetry was looked for, except any that an order of spins or orbitals brings, so the crystal may be unstable against one.", "The hull is built from a list of measured and predicted phases of these elements, in the same method. Most of those were relaxed by a learned potential and then loosely by DFT, which in a few left the potential's cell as it was.", "The energies of the metals with a U, and of O₂, F₂ and Cl₂, each have a shift that is fitted to measured formation enthalpies.", "A label such as P1 counts that element's sites, in the structure's order.", "The formation energy is relative to Ni's fitted energy, black P (measured enthalpies usually start from red P or else from white P, which lies higher) and O₂'s fitted energy.", "In our tests on oxides, the gap in r²SCAN with a U missed measured ones by 0.5 eV on average, and was about as often too wide as too narrow.", "r²SCAN+U can choose the wrong magnetic order, or give one to a crystal that really has none."], "caution": "Some of these results are doubtful; see the notes after them.", "structure": {"cell": {"a": 12.362, "b": 7.676, "c": 10.018, "beta": 116.48}, "sites": [["Ni", "4c", 0.25, 0.25, 0], ["P", "8f", 0.0111, 0.2497, 0.0159], ["P", "8f", 0.1812, 0.0133, 0.6861], ["O", "8f", -0.0029, 0.4177, 0.411], ["O", "8f", 0.0675, 0.1119, 0.1505], ["O", "8f", 0.0787, 0.2366, 0.9235], ["O", "8f", 0.1216, 0.1781, 0.5793], ["O", "8f", 0.2356, 0.0664, 0.8437], ["O", "8f", 0.232, 0.4282, 0.8617]], "relaxed_in": "r²SCAN+U (U = 2.4 eV on Ni)", "before_relaxation": {"source": "a calculated one from the Materials Project", "space_group": "C2/c", "cell": {"a": 12.516, "b": 7.892, "c": 10.098, "beta": 116.12}, "sites": [["Ni", "4c", 0.25, 0.25, 0], ["P", "8f", 0.0088, 0.2456, 0.0157], ["P", "8f", 0.1785, 0.009, 0.6874], ["O", "8f", 0.0041, 0.4109, 0.4164], ["O", "8f", 0.0652, 0.1128, 0.1515], ["O", "8f", 0.0776, 0.2376, 0.9249], ["O", "8f", 0.1215, 0.1703, 0.5805], ["O", "8f", 0.2314, 0.0619, 0.8442], ["O", "8f", 0.2333, 0.4236, 0.8562]]}}, "values": {"formation_energy_eV_per_atom": -1.975, "energy_above_hull_meV_per_atom": 122, "band_gap_eV": 0.89, "gap_is_direct": false, "least_direct_gap_eV": 0.93, "density_g_per_cm3": 2.92, "volume_Å3_per_atom": 12.51, "magnetic_order": "ferromagnetic", "kind_of_order_is_decided_in_this_method": true, "net_moment_μB_per_formula_unit": 2.0, "dimensions_of_bonding": 3, "is_polar": false, "nearest_neighbours_Å": {"P–O": 1.47, "Ni–O": 1.89}, "neighbours": {"Ni": "6 O (2 at 1.89, 2 at 1.91 and 2 at 2.05 Å) [NiO₆ octahedron]", "P1 and P2": "4 O at 1.47 to 1.61 Å", "O1": "1 P at 1.51 Å", "O2 and O4": "2 P at 1.58 to 1.61 Å (126 to 136° apart)", "O3, O5 and O6": "1 P at 1.47 to 1.51 Å and 1 Ni at 1.89 to 2.05 Å (P–O–Ni 125 to 148°)"}, "lowest_mixture_of_other_formulas": [{"formula": "NiP4O11", "space_group": "P2_1/c", "share_of_atoms": 0.941, "formation_energy_eV_per_atom": -2.228, "structure_is_from": "the Materials Project"}, {"formula": "O2", "share_of_atoms": 0.059}], "energy_above_that_mixture_meV_per_atom": 122}, "notes_on_the_results": {"notes": ["Through its 6 O, Ni shares corners with 6 P. Through its 4 O, P1 shares corners with 1 Ni and 2 P (P–O–P 126 to 136°). Through its 4 O, P2 shares corners with 2 Ni and 2 P (P–O–P 126 to 136°).", "No other structure of this formula was found to lie lower.", "Occupations of the d shells' natural orbitals, out of 1 for each spin, with U = 2.4 eV on Ni: Ni, majority 1.00 × 3, 0.99, 0.63 and minority 1.00 × 3, 0.28, 0.17.", "The electrons with a U may settle in several states, and this is the lowest that a search found in this cell.", "The band gap is indirect, from a point near k = (0.19, 0.03, −0.15) to a point near k = (1, 0.22, 0). Both edges of the gap belong to the majority spin. The least direct gap within one spin lies at a point near k = (0.5, 0.06, −0.25). Here k is in the reciprocal axes of the conventional cell."]}, "run_times": {"relaxation_and_ground_state": ["The learned potential PET-OMat, first guess at the structure, which DFT may not use (34 atoms): 16 s on 4 vCPUs (AMD EPYC).", "r²SCAN+U single point, 17 runs: from 7 s (34 atoms, 48 k-points, light settings) to 85 s (68 atoms, 48 k-points, spin-polarised) on 16 vCPUs, summing to 8.0 min.", "r²SCAN+U single point, 2 runs (34 atoms, 15 k-points, spin-polarised, light settings): 14 to 22 s each on 4 vCPUs (AMD EPYC).", "r²SCAN+U search for the lowest filling of the orbitals, 3 runs (34 atoms, 9 k-points, spin-polarised, light settings): 31 s to 2.3 min each on 4 vCPUs (AMD EPYC), summing to 4.9 min.", "r²SCAN+U relaxation, 5 runs: from 30 s (34 atoms, 100 k-points, 5 steps) to 1.9 min (68 atoms, 30 k-points, spin-polarised, 8 steps) on 16 vCPUs (AMD EPYC), summing to 4.7 min.", "r²SCAN+U single point with band energies, 2 runs (34 atoms, 96 k-points, spin-polarised): 41 s (bands at 37 k-points) and 94 s (bands at 106 k-points) on 16 vCPUs (AMD EPYC).", "Together these used 4.4 vCPU-hours."]}}